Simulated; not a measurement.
{"reaction": "[Au(NH₃)₂(H₂O)₂]³⁺ + NH₃ ⇌ [Au(NH₃)₃(H₂O)]³⁺ + H₂O", "what": "Binding of NH₃, to give Au(III) with 3 × ammonia, at a net charge of +3", "ligand": {"name": "ammonia", "as_a_neutral_molecule": "NH₃", "SMILES_without_its_movable_protons,_and_with_its_donors_numbered": "[NH3:1]"}, "about": "An equilibrium in water at 25 °C and infinite dilution, of the sort that decides what wet etches, cleans and polishes dissolve and keep in solution. A complex here has one central atom, and is given in its lowest form found, with whatever number of bound waters that has. Ions and ligands are crossed to fill series, so many of these species would really precipitate, polymerise or react further, or form too slowly to be seen, and none of that is considered.", "series": ["Binding of NH₃, to give M(III) with 3 × ammonia, at a net charge of +3", "Binding of L, with a charge of 0, to give Au(III) with 3 × L, at a net charge of +3", "Binding of NH₃, to give Au(III) with n × ammonia, at a net charge of +3"], "method": {"solvent": "There are two models of the water, both inside a continuum. The fuller one gives each solute 12 explicit outer waters, beyond any that are bound to its centre. The other has no outer waters. The continuum has no hydrogen bonds, and hydrates small or highly charged ions too weakly, so without outer waters a reaction that neutralises charge is often too favourable by many powers of ten.", "structures": "The learned potential OrbMol-v2, with a cheap continuum and corrections from DFT, searched the number of bound waters, the donors, the protons' places, the shape and the conformation. The lowest forms were then relaxed in B3LYP-D4 by PySCF, in C-PCM water with SMD's radii, with def2-SVP on H to F, def2-TZVP on heavier atoms (less the main groups' f functions), and diffuse functions on N, chalcogens and halogens. They were ranked by their free energy in ωB97M-V, the main method, less 8 kJ/mol for each bound water, which is our estimate of its gain from outer waters. The lowest was given outer waters, as were any close second and any likely form with one or two more bound waters, which may last only among outer ones. The lowest of those was then taken, by that method and the potential's vibrations, or by DFT's own where those were in doubt. It's used in every method. The model with no outer waters uses the form from which that cluster was begun, which needn't be its own lowest. Except under its clusters, a species is described below as it is with no outer waters.", "outer_waters": "The learned potential searched about 250 arrangements of the outer waters on that form, and B3LYP-D4 relaxed the whole of the likeliest cluster in which the solute keeps its protons and ligands. Its vibrations are from one-sided differences of DFT's forces, less the potential's estimate of their anharmonic error. A solute X has the chemical potential of X(H₂O)₁₂, less that of (H₂O)₁₂ at a twelfth of the liquid's concentration. One minimum so stands for the liquid's many arrangements. Bound waters may come off as it relaxes, which leaves more than 12 outer ones, and those further ones are subtracted at water's own chemical potential. The solute's conformation isn't searched again among the waters, so it may keep an inner hydrogen bond that they would really open. A free ligand, or an ion with only water's ligands, usually has the mean of two or three independent searches. Any CCSD(T) value with outer waters is ωB97M-V's, plus what CCSD(T) changes in the reaction without them, in which each proton is for this counted as H₃O⁺ less H₂O. There is none if a species has another form among the waters.", "free_energies": "All methods share the terms for nuclear motion: a rigid rotor with B3LYP-D4's unscaled harmonic vibrations, from differences of its forces, with Grimme's free-rotor entropy for modes under about 100 cm⁻¹. Small imaginary wavenumbers, which waters' nearly free turns often give, count as real. The terms include the spin's multiplicity and the symmetry number, which for a complex and its clusters is that of its donors on the nearest ideal polyhedron, halved if it's chiral and its ligand isn't. A linear complex has the whole molecule's, if that is larger. Other forms, conformers and orbital degeneracy aren't counted. Solutes are at 1 mol/L, and water is the pure liquid.", "energies": "Final energies are single points by PySCF, in the def2-TZVPD basis with density fitting, in SMD's continuum of water at 25 °C, with SMD18's radii for Br and I and at least 2 Å for each metal. Elements past Kr have def2's scalar-relativistic core potentials, and there is no other relativity, no spin–orbit coupling and no counterpoise correction. The second continuum is C-PCM, with 1.2 times the van der Waals radii (1.32 Å for H, and at least 2.4 Å for metals) and no surface tensions. The values in a vacuum are on the same structures. There most ions with two or more negative charges don't bind their last electrons, which only the basis holds in. CCSD(T) is a composite estimate of its basis limit in a vacuum, with ωB97M-V's solvation energy added: Hartree–Fock in quadruple zeta, MP2's correlation extrapolated from triple and quadruple zeta (both by PySCF), and Psi4's DLPNO-CCSD(T) less its local MP2 in triple zeta, with its normal cut-offs, but for a tight one on pairs and looser ones on triples. The bases are jun-cc-pV(n+d)Z for H, B to F and Al to Cl, cc-pwCVnZ for the d block, and aug-cc-pwCVnZ less its highest diffuse shell for the heavier p block, with core potentials from Cu on. The d block's outer cores and the heavier p block's d shells are correlated, and other cores are frozen. On 14 small reactions of ours, the local approximation was 0.014 eV (0.6% of their mean size) from canonical CCSD(T) on average, and at most 0.04 eV (3%), and bound every complex a little too weakly.", "water": "With outer waters, a water molecule's chemical potential is the step from (H₂O)₁₂ to (H₂O)₁₃, by the means of about 16 searches of each. Without them, it's that of one molecule in the continuum, at 55.34 mol/L.", "properties": "Charges, spins and Wiberg's bond orders are of ωB97M-V's orbitals in SMD, in intrinsic atomic orbitals that are built on the free atoms' Hartree–Fock orbitals. The frontier levels are that calculation's too, where the lowest empty one is often a diffuse state, and the dipole is about the centre of mass.", "tests": "Of 464 species that were searched again with twice the starts, 13 came out over 14 kJ/mol lower with outer waters, which is 2.5 powers of ten in a constant, and 13 as much higher. The largest fall was 25 kJ/mol. Of 925 searches of outer waters on ions that had several, 1 ended over 25 kJ/mol above their middle one, or the lower of two. Such a stray is left out, but wouldn't be noticed in a complex with a ligand, which nearly always has only one. In 189 reactions with no outer waters, ωB97M-V/def2-QZVPPD was 2.9 kJ/mol from the main method on average (4.2% of their free energies' mean size). In 189 reactions with no outer waters, ωB97M-V by Psi4 was 0.9 kJ/mol from the main method on average (1.3% of their free energies' mean size).", "runs": "The runs below include those on rival forms, whose warnings needn't apply to the forms that are used."}, "doubts": ["Some of these results are doubtful; see the notes after them."], "results": [{"model": "with 12 outer waters", "equation": "[Au(NH₃)₂(H₂O)₂]³⁺ + NH₃ ⇌ [Au(NH₃)₃(H₂O)]³⁺ + H₂O", "known_error": "Against 553 binding constants that were measured, or follow from measured constants, ωB97M-V's values with 12 outer waters were 2.5 powers of ten off on average (50% of their mean size), with a mean error of +1.8. The other methods' average misses were: PBE0-D3(BJ) 3.3, r²SCAN-D4 2.9, CCSD(T) 2.5 (on 131). Between like-charged cases that differ only in the ion or the ligand, the 2741 changes were off by 67% of their measured mean size, and 92% of the 1754 of a power of ten or more had the right sign. Within one oxidation state, the 2708 changes were off by 67% of their measured mean size, and 92% of the 1736 of a power of ten or more had the right sign. The check of ωB97M-V, whose marks were 2 powers of ten, 50% and 85%, was missed. For the 270 with a ligand that we class, like this one, as binding by one donor, the mean error was +0.3, with a standard deviation of 1.9. For the 23 with this ligand, the mean error was +1.3, with a standard deviation of 1.1. Too few have this case's charges or this ion to give an error for those.", "scatter": "Independent searches of one solute's outer waters scatter by about 6 kJ/mol, which here is a standard deviation of about 1.5 in the value.", "log₁₀ K of binding": {"ωB97M-V": 13.2, "PBE0-D3(BJ)": 13.2, "r²SCAN-D4": 11.5, "CCSD(T)": 14.0}, "agreement": "The 4 methods agree in sign, and span 2.5, or 19% of ωB97M-V's value. They share the structures and the model of the water, whose errors aren't in that spread."}, {"model": "with no outer waters", "equation": "[Au(NH₃)₂(H₂O)₂]³⁺ + NH₃ ⇌ [Au(NH₃)₃(H₂O)]³⁺ + H₂O", "known_error": "Against 553 binding constants that were measured, or follow from measured constants, ωB97M-V's values with no outer waters were 9.3 powers of ten off on average (185% of their mean size), with a mean error of +9.3. The other methods' average misses were: PBE0-D3(BJ) 10.0, r²SCAN-D4 10.1, LC-ωPBE-D3(BJ) 10.4, CCSD(T) 9.1 (on 188). Between like-charged cases that differ only in the ion or the ligand, the 2741 changes were off by 121% of their measured mean size, and 93% of the 1754 of a power of ten or more had the right sign. Within one oxidation state, the 2708 changes were off by 120% of their measured mean size, and 93% of the 1736 of a power of ten or more had the right sign. The check of ωB97M-V, whose marks were 2 powers of ten, 50% and 85%, was missed. For the 270 with a ligand that we class, like this one, as binding by one donor, the mean error was +6.9, with a standard deviation of 5.1. For the 23 with this ligand, the mean error was +3.0, with a standard deviation of 1.5. Too few have this case's charges or this ion to give an error for those.", "log₁₀ K of binding": {"ωB97M-V": 16.9, "PBE0-D3(BJ)": 18.1, "r²SCAN-D4": 17.2, "LC-ωPBE-D3(BJ)": 18.1, "CCSD(T)": 17.8}, "agreement": "The 5 methods agree in sign, and span 1.2, or 7% of ωB97M-V's value. They share the structures and the model of the water, whose errors aren't in that spread.", "in_another_continuum": {"ωB97M-V in C-PCM": 19.8}}], "free_energy's_parts_kJ_per_mol": {"ωB97M-V energy in a vacuum": -143.1, "ωB97M-V SMD solvation": 33.2, "B3LYP-D4 nuclear motion, with spin and symmetry": 13.3, "total with no outer waters": -96.6, "ωB97M-V change to the model with outer waters": 21.5, "total with 12 outer waters": -75.1}, "species": [{"species": "[Au(NH₃)₂(H₂O)₂]³⁺", "spin": "singlet", "spins_tried": ["singlet"], "coordination_number": 4, "shape": "square planar", "opposite_each_other": ["H₂O and NH₃", "H₂O and NH₃"], "bonds_to_the_centre": [{"donor": "NH₃", "B3LYP-D4_lengths_Å": [2.015, 2.016], "ωB97M-V_bond_orders": [0.54, 0.54]}, {"donor": "H₂O", "B3LYP-D4_lengths_Å": [2.051, 2.052], "ωB97M-V_bond_orders": [0.32, 0.31]}], "ωB97M-V_charges_e": {"Au": 1.49, "NH₃, on average": 0.48, "H₂O, on average": 0.27}, "most_positive_proton": {"on": "O", "ωB97M-V_charge_e": 0.474, "B3LYP-D4_bond_length_Å": 0.979}, "ωB97M-V_levels_eV": {"highest filled": -13.725, "lowest empty": -2.343}, "ωB97M-V_dipole_D": 0.81, "ωB97M-V_SMD_solvation_energy_kJ_per_mol": -2051.9, "CCSD_T1_diagnostic": 0.0135, "B3LYP-D4_zero_point_energy_kJ_per_mol": 346.4, "symmetry_number": 2, "searched": {"relaxations by the learned potential": 352, "constitutions ranked by DFT": 6, "forms that DFT began to relax": 5}, "its_clusters_with_outer_waters": [{"hydrogen_bonds_given_to_the_outer_waters": 9, "hydrogen_bonds_taken_from_them": 0, "ωB97M-V_charge_on_them_e": 0.77, "B3LYP-D4_bonds_to_the_centre_Å": {"NH₃": [2.019, 2.023], "H₂O": [2.029, 2.036]}, "ωB97M-V_chemical_potential_less_that_with_no_outer_waters_kJ_per_mol": -86.9}]}, {"species": "NH₃", "spin": "singlet", "most_positive_proton": {"on": "N", "ωB97M-V_charge_e": 0.304, "B3LYP-D4_bond_length_Å": 1.023}, "ωB97M-V_most_negative_donor's_charge_e": -0.91, "ωB97M-V_levels_eV": {"highest filled": -10.225, "lowest empty": 1.528}, "ωB97M-V_dipole_D": 2.06, "ωB97M-V_SMD_solvation_energy_kJ_per_mol": -13.8, "CCSD_T1_diagnostic": 0.0081, "B3LYP-D4_zero_point_energy_kJ_per_mol": 88.7, "symmetry_number": 3, "searched": {"relaxations by the learned potential": 88, "constitutions ranked by DFT": 1, "forms that DFT began to relax": 1}, "its_clusters_with_outer_waters": [{"hydrogen_bonds_given_to_the_outer_waters": 0, "hydrogen_bonds_taken_from_them": 1, "ωB97M-V_charge_on_them_e": -0.11, "ωB97M-V_chemical_potential_less_that_with_no_outer_waters_kJ_per_mol": 13.4}, {"hydrogen_bonds_given_to_the_outer_waters": 0, "hydrogen_bonds_taken_from_them": 1, "ωB97M-V_charge_on_them_e": -0.12, "ωB97M-V_chemical_potential_less_that_with_no_outer_waters_kJ_per_mol": 7.4}, {"hydrogen_bonds_given_to_the_outer_waters": 1, "hydrogen_bonds_taken_from_them": 1, "ωB97M-V_charge_on_them_e": -0.1, "ωB97M-V_chemical_potential_less_that_with_no_outer_waters_kJ_per_mol": 12.0}]}, {"species": "[Au(NH₃)₃(H₂O)]³⁺", "spin": "singlet", "spins_tried": ["singlet"], "coordination_number": 4, "shape": "square planar", "opposite_each_other": ["H₂O and NH₃", "NH₃ and NH₃"], "bonds_to_the_centre": [{"donor": "NH₃", "B3LYP-D4_lengths_Å": [2.02, 2.048, 2.051], "ωB97M-V_bond_orders": [0.53, 0.44, 0.44]}, {"donor": "H₂O", "B3LYP-D4_lengths_Å": [2.055], "ωB97M-V_bond_orders": [0.31]}], "ωB97M-V_charges_e": {"Au": 1.45, "NH₃, on average": 0.43, "H₂O": 0.27}, "most_positive_proton": {"on": "O", "ωB97M-V_charge_e": 0.473, "B3LYP-D4_bond_length_Å": 0.979}, "ωB97M-V_levels_eV": {"highest filled": -13.596, "lowest empty": -1.971}, "ωB97M-V_dipole_D": 2.77, "ωB97M-V_SMD_solvation_energy_kJ_per_mol": -2001.7, "CCSD_T1_diagnostic": 0.0131, "B3LYP-D4_zero_point_energy_kJ_per_mol": 382.4, "symmetry_number": 2, "searched": {"relaxations by the learned potential": 352, "constitutions ranked by DFT": 5, "forms that DFT began to relax": 5}, "B3LYP-D4_harmonic_wavenumbers_cm⁻¹": "74 81 110 143 163 202 211 233 248 475 521 530 560 718 798 831 857 862 884 906 938 1313 1326 1368 1553 1556 1559 1560 1564 1572 1586 3397 3401 3409 3498 3510 3511 3512 3514 3516 3642 3710", "B3LYP-D4_atoms_Å": "Au 0.000 0.000 0.000; N 1.479 1.313 -0.533; H 1.141 2.284 -0.495; H 2.293 1.226 0.090; H 1.784 1.113 -1.495; N -1.486 -1.316 0.519; H -1.207 -1.885 1.329; H -2.353 -0.814 0.755; H -1.686 -1.950 -0.265; N -0.162 0.854 1.824; H -0.035 0.140 2.555; H 0.536 1.594 1.976; H -1.099 1.270 1.928; O 0.210 -0.843 -1.863; H 0.466 -1.787 -1.828; H -0.606 -0.792 -2.402", "its_clusters_with_outer_waters": [{"hydrogen_bonds_given_to_the_outer_waters": 10, "hydrogen_bonds_taken_from_them": 0, "ωB97M-V_charge_on_them_e": 0.66, "B3LYP-D4_bonds_to_the_centre_Å": {"NH₃": [2.028, 2.049, 2.05], "H₂O": [2.031]}, "ωB97M-V_chemical_potential_less_that_with_no_outer_waters_kJ_per_mol": -63.5}], "the_first_cluster's_B3LYP-D4_atoms_Å": "Au 0.000 0.000 0.000; N 1.700 1.111 -0.271; H 1.666 1.985 0.280; H 2.503 0.535 0.069; H 1.822 1.329 -1.264; N -1.656 -1.174 0.292; H -1.306 -2.115 0.540; H -2.233 -0.812 1.068; H -2.247 -1.250 -0.557; N 0.021 0.448 1.978; H 0.590 -0.295 2.425; H 0.451 1.379 2.134; H -0.938 0.438 2.372; O 0.108 -0.492 -1.967; H 0.165 -1.520 -2.053; H -0.708 -0.165 -2.499; O -2.211 -4.010 -2.467; H -2.405 -4.522 -3.288; H -2.393 -4.609 -1.703; O 1.300 3.041 1.870; H 2.035 3.299 2.448; H 0.734 3.827 1.815; O -1.977 0.294 -3.232; H -1.914 0.165 -4.191; H -2.613 -0.394 -2.904; O 0.252 -3.032 -2.020; H -0.625 -3.429 -2.271; H 0.933 -3.427 -2.619; O -2.710 -5.517 -0.219; H -2.015 -6.161 -0.011; H -2.715 -4.912 0.540; O -3.368 -1.630 -2.008; H -4.330 -1.696 -1.921; H -3.040 -2.541 -2.234; O 3.583 -0.601 0.974; H 2.932 -1.146 1.479; H 4.066 -1.231 0.419; O 2.111 -4.141 -3.685; H 2.506 -3.504 -4.302; H 2.868 -4.533 -3.222; O 0.118 -3.470 0.689; H 0.288 -3.407 -0.283; H -0.017 -4.412 0.872; O 1.613 -1.916 2.384; H 1.880 -2.427 3.163; H 1.114 -2.544 1.804; O -2.722 -5.430 -4.768; H -2.006 -5.352 -5.418; H -3.513 -5.127 -5.241; O -2.772 0.132 2.658; H -3.053 -0.352 3.450; H -3.381 0.884 2.589"}], "notes_on_the_results": {"doubts": ["[Au(NH₃)₂(H₂O)₂]³⁺: In a cluster with outer waters: It has an imaginary wavenumber of 126i cm⁻¹, which was counted as real, so it may not be a minimum."]}, "run_times": ["a search by a learned potential (OrbMol-v2, with a cheap continuum), with single points by B3LYP-D4 in C-PCM water in PySCF, 4 runs (3 to 19 atoms): 18 to 202 s each on 8 vCPUs (AMD EPYC, Intel Xeon).", "relaxation of the likeliest forms by B3LYP-D4 in C-PCM water, in PySCF, 2 runs (15 to 18 atoms): 74 to 265 s each on 8 vCPUs (AMD EPYC, Intel Xeon).", "a search by a learned potential (OrbMol-v2, with a cheap continuum), with single points and forces by B3LYP-D4 in C-PCM water in PySCF, 2 runs (15 to 19 atoms): 84 to 160 s each on 8 vCPUs (AMD EPYC, Intel Xeon).", "relaxation of the likeliest forms by B3LYP-D4 in C-PCM water, in PySCF, 3 runs (3 to 16 atoms): 17 to 268 s each on 4 vCPUs (AMD EPYC).", "vibrations by B3LYP-D4 in C-PCM water, in PySCF, 4 runs (3 to 15 atoms): 5 to 537 s each on 4 vCPUs (AMD EPYC).", "def2-TZVPD single points in PySCF, in four functionals in SMD water, and in ωB97M-V also in C-PCM and a vacuum, 10 runs (3 to 16 atoms): 11 to 294 s each on 4 vCPUs (AMD EPYC).", "a search of outer waters by a learned potential (OrbMol-v2, with a cheap continuum), 5 runs (40 to 52 atoms): 514 to 901 s each on 32 vCPUs (AMD EPYC).", "relaxation with outer waters by B3LYP-D4 in C-PCM water, in PySCF, 5 runs (40 to 52 atoms): 252 to 1,092 s each on 16 vCPUs (AMD EPYC).", "vibrations with outer waters by B3LYP-D4 in C-PCM water, in PySCF, 7 runs (40 to 52 atoms): 763 to 2,132 s each on 32 vCPUs (AMD EPYC, Intel Xeon).", "def2-TZVPD single points in PySCF, in three functionals in SMD water, 2 runs (51 to 52 atoms): 818 to 1,009 s each on 16 vCPUs (AMD EPYC).", "def2-TZVPD single points in PySCF, in three functionals in SMD water, 3 runs (40 atoms): 663 to 699 s each on 8 vCPUs (AMD EPYC).", "vibrations by B3LYP-D4 in C-PCM water, in PySCF (16 atoms): 122 s on 16 vCPUs (AMD EPYC)."]}